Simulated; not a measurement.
{"formula": "Fe11Si", "space_group": "Cmmm", "property": "surface energy and work function", "of": {"face": "(1 0 0)", "termination": "Fe11Si, with Fe11Si at 2.01 Å beneath it as cut"}, "method": {"name": "r²SCAN on a slab", "program": "dft", "known_error": "In our r²SCAN tests on four faces of Fe and Ni, work functions were 0.25 to 1.0 eV too low, and Fe's mean surface energy matched measurement; other magnets' are untested."}, "notes": ["The slab was started in the crystal's magnetic order, and no other was tried at the face.", "The surface stress is rough: in our test on one face of a metal, it went from 0.8 to 1.9 N/m with the mesh and the thickness.", "The moments are sizes, for each element's outermost atoms, however deep those lie. Each is within a sphere whose radius is about 0.4 of its atom's shortest bond, so a change in that bond at the face changes the value by that alone.", "The cut breaks 58.0 Fe–Fe (2.46 to 2.90 Å) and 11.6 Fe–Si (2.48 to 2.83 Å) bonds per nm², for the two new faces together.", "The slab is bare and stoichiometric. A learned potential (PET-OMat) chose its cut and starting positions, from which r²SCAN relaxed it. A reconstruction may have been missed, and no other thickness was tried.", "The remaining notes are on the crystal's structure and ground state.", "r²SCAN puts the magnetic metals Cr, Fe and Co too low in energy beside many of their compounds, so one that has been made can seem unstable, most of all where that element is among its competing phases.", "r²SCAN can give a metal moments that are too large, or that the real one lacks, and can choose the wrong order."], "values": {"surface_energy_J_per_m2": 2.46, "work_function_eV": 4.8, "tensile_surface_stress_averaged_over_directions_N_per_m": 1.9, "outer_atoms_move_out_from_slab_middle_A": {"Fe": -0.01, "Si": -0.01}, "moment_within_spheres_of_topmost_atoms_μB": {"Fe": 2.9}, "their_moment_within_spheres_in_the_crystal_μB": {"Fe": 2.69}}, "structure": {"cell": {"a": 4.028, "b": 12.113, "c": 5.697}, "sites": [["Fe", "2a", 0, 0, 0], ["Fe", "4i", 0, 0.3336, 0], ["Fe", "4j", 0, 0.336, 0.5], ["Fe", "4l", 0, 0.5, 0.2474], ["Fe", "8n", 0, 0.167, 0.2514], ["Si", "2d", 0, 0, 0.5]], "relaxed_in": "r²SCAN", "starting_structure": "a guess, made by putting other elements into another crystal's structure, and relaxing or resizing it with learned potentials", "slab": {"atoms": 72, "thickness_A": 12.1, "surface_cell": {"a": 5.7, "b": 12.11, "gamma": 90.0}}}, "ground_state": {"method": "r²SCAN", "program": "dft", "energy_above_hull_meV_per_atom": 2, "magnetic_order": "ferromagnetic"}, "run_times": {"this_property": ["The learned potential PET-OMat, first guess at the structure, which DFT may not use (12 atoms): 11 s on 4 vCPUs (AMD EPYC).", "The learned potential PET-OMat, screening and relaxations of candidate slabs, 3 runs (at most 96 atoms): from 22 s (1 face) to 4.1 min (13 faces) on 16 vCPUs (AMD EPYC), summing to 5.4 min.", "r²SCAN relaxation in a fixed cell, 3 runs (spin-polarised, cell with vacuum): from 68 s (24 atoms, 81 k-points, 5 steps) to 2.3 min (72 atoms, 21 k-points, 5 steps) on 16 vCPUs (AMD EPYC), summing to 4.7 min.", "r²SCAN single point, 6 runs (spin-polarised): from 51 s (12 atoms, 2,352 k-points) to 3.2 min (72 atoms, 50 k-points, cell with vacuum) on 16 vCPUs (AMD EPYC), summing to 11 min.", "Together these used 5.6 vCPU-hours.", "These runs were for 3 cuts of its faces together."]}}